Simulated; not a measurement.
{"formula": "Y3MnAlS7", "space_group": "P6_3", "property": "phonon spectrum", "method": {"name": "harmonic phonons by finite displacements in r²SCAN", "program": "The DFT code for the forces and phonopy 4.13 for the interpolation, with our own scripts for the force constants and sums", "known_error": "In our tests of r²SCAN on magnetic insulators, mostly with a U, the highest optical frequency at Γ, without any longitudinal shift, was typically 1% from the measured one and at worst 35% (17 crystals), and the entropy, which lacks the spins' part, up to 22% too low (4)."}, "notes": ["The force constants are from frozen waves at 4 distinct wavevectors, on a superlattice that is at least 12 Å across.", "The LO–TO splitting is from Born charges and ε∞ found by perturbation theory with PBEsol+U, on the crystal as relaxed in PBEsol+U, with a U of 3.9 eV on Mn, so the longitudinal modes and the highest frequency are less sure than the rest.", "The optical frequencies at Γ are without the shift of the longitudinal modes.", "The sums over the modes are given whether or not the crystal survives to each temperature, and leave out anharmonicity, thermal expansion and the spins' part.", "An instability between the calculated wavevectors could be missed, as could a weak one to a uniform strain.", "The Debye temperature is that of a Debye spectrum with the same mean frequency, and can lie far from the usual one, which rests on the sound waves.", "The dispersion's lines are in the reciprocal axes of the conventional cell, and run from Γ up to the wave that doubles the primitive cell. A point with * is interpolated, which is least sure for the lowest branches, and can make a real mode imaginary. At ζ = 0 the longitudinal modes have their shift for that direction.", "The remaining notes are on the crystal's structure and ground state.", "r²SCAN can choose the wrong magnetic order, or give one to a crystal that really has none."], "caution": "The crystal's structure or ground state is in some doubt; see the notes after the results.", "values": {"has_imaginary_modes": false, "highest_frequency_cm-1": 495, "optical_frequencies_at_gamma_cm-1": [64, 86, 91, 91, 98, 98, 98, 105, 105, 105, 105, 109, 115, 115, 133, 133, 137, 137, 158, 158, 159, 159, 162, 162, 172, 180, 186, 197, 197, 202, 202, 203, 205, 213, 213, 214, 214, 226, 226, 232, 232, 233, 235, 235, 242, 242, 244, 244, 263, 263, 265, 265, 271, 272, 280, 280, 280, 295, 302, 302, 303, 362, 366, 438, 438, 453, 453, 477, 481], "highest_longitudinal_frequency_at_gamma_cm-1": 494, "frequencies_at_zone_boundary_cm-1": {"M": [53, 55, 59, 62, 78, 81, 85, 91, 96, 96, 99, 107, 108, 108, 111, 117, 123, 123, 125, 131, 145, 153, 156, 160, 161, 168, 171, 177, 186, 186, 194, 194, 200, 204, 204, 206, 208, 211, 214, 216, 220, 224, 229, 231, 239, 240, 241, 245, 248, 249, 250, 257, 258, 259, 275, 278, 280, 283, 291, 292, 297, 300, 304, 311, 363, 364, 438, 450, 454, 458, 478, 480], "A": [69, 69, 75, 75, 81, 81, 81, 81, 85, 85, 106, 106, 109, 109, 119, 119, 127, 127, 137, 137, 144, 144, 151, 151, 162, 162, 166, 166, 177, 177, 183, 183, 200, 200, 208, 208, 216, 216, 220, 220, 227, 227, 230, 230, 234, 234, 244, 244, 250, 250, 253, 253, 265, 265, 267, 267, 284, 284, 286, 286, 296, 296, 304, 304, 371, 371, 445, 445, 445, 445, 493, 493], "L": [69, 69, 79, 79, 81, 81, 85, 85, 91, 91, 98, 98, 108, 108, 118, 118, 128, 128, 137, 137, 143, 143, 152, 152, 163, 163, 166, 166, 182, 182, 194, 194, 202, 202, 207, 207, 211, 211, 216, 216, 220, 220, 229, 229, 234, 234, 236, 236, 246, 246, 257, 257, 267, 267, 272, 272, 281, 281, 288, 288, 296, 296, 302, 302, 371, 371, 445, 445, 446, 446, 490, 490]}, "dispersion_cm-1": {"(ζ, 0, 0)": {"ζ = 0": [0, 0, 0, 64, 86, 91, 91, 98, 98, 99, 105, 105, 105, 106, 109, 115, 115, 133, 133, 137, 138, 158, 158, 159, 159, 162, 168, 172, 180, 186, 197, 202, 202, 203, 205, 207, 213, 213, 214, 225, 225, 226, 232, 233, 235, 235, 241, 242, 244, 244, 251, 263, 265, 265, 271, 272, 279, 279, 280, 295, 296, 302, 303, 309, 362, 366, 438, 453, 453, 453, 477, 481], "ζ = 1/4*": [31, 33, 50, 66, 82, 85, 87, 89, 96, 99, 102, 105, 108, 110, 113, 115, 117, 129, 129, 138, 142, 155, 157, 159, 162, 164, 170, 176, 180, 186, 195, 197, 201, 202, 206, 208, 209, 212, 213, 221, 222, 227, 230, 231, 237, 238, 242, 243, 245, 245, 250, 260, 261, 263, 273, 275, 280, 281, 285, 293, 299, 301, 303, 310, 362, 365, 438, 451, 454, 456, 477, 481], "ζ = 1/2": [53, 55, 59, 62, 78, 81, 85, 91, 96, 96, 99, 107, 108, 108, 111, 117, 123, 123, 125, 131, 145, 153, 156, 160, 161, 168, 171, 177, 186, 186, 194, 194, 200, 204, 204, 206, 208, 211, 214, 216, 220, 224, 229, 231, 239, 240, 241, 245, 248, 249, 250, 257, 258, 259, 275, 278, 280, 283, 291, 292, 297, 300, 304, 311, 363, 364, 438, 450, 454, 458, 478, 480]}, "(ζ, ζ, 0)": {"ζ = 0": [0, 0, 0, 64, 86, 91, 91, 98, 98, 99, 105, 105, 105, 106, 109, 115, 115, 133, 133, 137, 138, 158, 158, 159, 159, 162, 168, 172, 180, 186, 197, 202, 202, 203, 205, 207, 213, 213, 214, 225, 225, 226, 232, 233, 235, 235, 241, 242, 244, 244, 251, 263, 265, 265, 271, 272, 279, 279, 280, 295, 296, 302, 303, 309, 362, 366, 438, 453, 453, 453, 477, 481], "ζ = 1/3*": [58, 64, 64, 65, 72, 72, 84, 84, 98, 100, 102, 102, 110, 112, 112, 121, 121, 121, 130, 130, 133, 150, 160, 160, 161, 169, 169, 179, 186, 188, 188, 199, 201, 201, 205, 205, 212, 212, 214, 216, 216, 219, 231, 236, 236, 240, 244, 244, 248, 248, 249, 256, 256, 259, 277, 277, 284, 289, 289, 291, 292, 302, 302, 312, 363, 363, 438, 452, 452, 458, 479, 479], "ζ = 1/2": [53, 55, 59, 62, 78, 81, 85, 91, 96, 96, 99, 107, 108, 108, 111, 117, 123, 123, 125, 131, 145, 153, 156, 160, 161, 168, 171, 177, 186, 186, 194, 194, 200, 204, 204, 206, 208, 211, 214, 216, 220, 224, 229, 231, 239, 240, 241, 245, 248, 249, 250, 257, 258, 259, 275, 278, 280, 283, 291, 292, 297, 300, 304, 311, 363, 364, 438, 450, 454, 458, 478, 480]}, "(0, 0, ζ)": {"ζ = 0": [0, 0, 0, 64, 86, 91, 91, 98, 98, 98, 105, 105, 105, 105, 109, 115, 115, 133, 133, 137, 137, 158, 158, 159, 162, 162, 162, 172, 186, 194, 197, 197, 202, 202, 203, 213, 213, 214, 214, 224, 225, 232, 232, 233, 235, 235, 242, 242, 244, 244, 251, 263, 263, 265, 265, 271, 278, 279, 279, 280, 302, 302, 303, 312, 364, 366, 438, 438, 453, 453, 481, 494], "ζ = 1/4*": [43, 43, 69, 75, 80, 85, 86, 89, 89, 99, 102, 105, 106, 109, 109, 111, 111, 131, 140, 141, 141, 147, 160, 161, 162, 164, 166, 171, 175, 183, 185, 198, 202, 204, 208, 210, 212, 212, 218, 221, 222, 227, 229, 232, 234, 234, 239, 242, 249, 252, 252, 260, 263, 263, 264, 268, 275, 284, 284, 293, 297, 298, 304, 306, 368, 369, 440, 440, 451, 451, 486, 494], "ζ = 1/2": [69, 69, 75, 75, 81, 81, 81, 81, 85, 85, 106, 106, 109, 109, 119, 119, 127, 127, 137, 137, 144, 144, 151, 151, 162, 162, 166, 166, 177, 177, 183, 183, 200, 200, 208, 208, 216, 216, 220, 220, 227, 227, 230, 230, 234, 234, 244, 244, 250, 250, 253, 253, 265, 265, 267, 267, 284, 284, 286, 286, 296, 296, 304, 304, 371, 371, 445, 445, 445, 445, 493, 493]}}, "density_of_states": {"bin_width_cm-1": 25, "percent_of_modes": [0, 1, 4, 10, 10, 6, 9, 6, 13, 11, 8, 8, 3, 0, 3, 0, 0, 4, 2, 3]}, "mean_frequency_cm-1": 214, "mean_frequency_by_element_cm-1": {"Y": 133, "Mn": 150, "Al": 340, "S": 240}, "debye_temperature_of_the_mean_frequency_K": 411, "widest_gap_cm-1": 67, "branch_groups": [{"branches": 64, "range_cm-1": [0, 312], "kinetic_energy_percent": {"S": 59, "Y": 28}}, {"branches": 2, "range_cm-1": [362, 371], "kinetic_energy_percent": {"S": 99}}, {"branches": 4, "range_cm-1": [438, 458], "kinetic_energy_percent": {"Al": 56, "S": 44}}, {"branches": 2, "range_cm-1": [477, 495], "kinetic_energy_percent": {"Al": 62, "S": 38}}], "zero_point_energy_meV_per_atom": 39.8, "vibrational_free_energy_meV_per_atom": {"50 K": 39, "100 K": 37, "200 K": 22, "298 K": -3, "600 K": -121, "1000 K": -337}, "vibrational_entropy_J_per_K_mol_atoms": {"50 K": 2.3, "100 K": 8.4, "200 K": 20.1, "298 K": 28.6, "600 K": 45.1, "1000 K": 57.7}, "isochoric_heat_capacity_J_per_K_mol_atoms": {"50 K": 5.1, "100 K": 13.0, "200 K": 20.2, "298 K": 22.5, "600 K": 24.3, "1000 K": 24.7}, "isochoric_specific_heat_at_298_K_J_per_g_K": 0.471, "mean_on_site_force_constant_N_per_m": {"Y": 113, "Mn": 84, "Al": 218, "S": 123}, "rms_displacement_along_one_axis_at_298_K_Å": {"Y": 0.092, "Mn": 0.098, "Al": 0.087, "S": 0.089}, "rms_displacement_along_one_axis_at_0_K_Å": {"Y": 0.042, "Mn": 0.049, "Al": 0.051, "S": 0.051}, "rms_displacement_by_axis_at_298_K_Å": {"Y": {"c": 0.092, "perpendicular to c": 0.092}, "Mn": {"c": 0.093, "perpendicular to c": 0.1}, "Al": {"c": 0.076, "perpendicular to c": 0.092}, "S": {"c": 0.087, "perpendicular to c": 0.089}}}, "structure": {"cell": {"a": 9.683, "c": 6.148}, "sites": [["Y", "6c", 0.1514, 0.3799, 0], ["Mn", "2a", 0, 0, 0.3217], ["Al", "2b", "1/3", "2/3", 0.4241], ["S", "2b", "1/3", "2/3", 0.7875], ["S", "6c", 0.0934, 0.5733, 0.2679], ["S", "6c", 0.1043, 0.2425, 0.5876]], "relaxed_in": "r²SCAN", "starting_structure": "a calculated one from the Materials Project"}, "ground_state": {"method": "r²SCAN", "program": "dft", "energy_above_hull_meV_per_atom": 12, "magnetic_order": "antiferromagnetic"}, "notes_on_the_results": {"notes": ["The zone's boundary is listed only where a wave doubles the cell. The softest mode there has 58% of its kinetic energy on Y, 30% on S and 11% on Mn, and moves the atoms mostly perpendicular to c. Y moves furthest.", "The forces are those of its calculated antiferromagnetic order at 0 K.", "The remaining notes are on the crystal's structure and ground state.", "Without a U, the gap in r²SCAN of a compound with moments on an open d shell can be several times too narrow."]}, "run_times": {"this_property": ["r²SCAN single point, 109 runs (spin-polarised): from 41 s (24 atoms, 72 k-points) to 2.5 min (48 atoms, 36 k-points) on 16 vCPUs (AMD EPYC), summing to 2.8 h.", "PBEsol+U single point (24 atoms, 36 k-points, spin-polarised): 29 s on 4 vCPUs (AMD EPYC).", "PBEsol+U single point (24 atoms, 96 k-points, spin-polarised): 15 s on 16 vCPUs (AMD EPYC).", "PBEsol+U relaxation (24 atoms, 36 k-points, spin-polarised, 6 steps): 20 s on 16 vCPUs (AMD EPYC).", "PBEsol+U single point with band energies, 3 runs (24 atoms, 96 k-points, spin-polarised): from 47 s (bands at 61 k-points) to 65 s (bands at 77 k-points) on 16 vCPUs (AMD EPYC), summing to 2.7 min.", "PBEsol+U DFPT permittivity and Born charges with their ground state (24 atoms, 45 k-points, 288-point k-mesh for the field's response in a reduced basis, spin-polarised): 11 min on 32 vCPUs (AMD EPYC).", "phonopy, phonon spectrum and thermal properties from given force constants (24 atoms): 6 s on 4 vCPUs (AMD EPYC).", "phonopy, phonon density of states from given force constants (24 atoms): 4 s on 4 vCPUs (AMD EPYC).", "phonopy, phonon dispersion from given force constants (24 atoms): 2 s on 4 vCPUs (AMD EPYC).", "Together these used 51 vCPU-hours."]}}